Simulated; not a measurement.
{"conductor": "IrAl (CsCl type)", "space_group": "Pm-3m (221)", "shape": "a free-standing wire along [111]", "atoms_in_the_bare_cut's_repeat": "Al10Ir10", "nominal_diameter_nm_at_r²SCAN's_lattice": 0.81, "series": ["The wires of IrAl (CsCl type) along [111]", "Conductors' bare wires of about 0.8 nm in diameter"], "about": "The ballistic conductance counts the channels that are open along the current, with the atoms at rest. It's the most that this perfect periodic structure could pass, with ideal contacts, and isn't a resistivity: a real line conducts far less once it's longer than a mean free path, and roughness can scatter its surface's states most.", "method": "Plane-wave PAW DFT in VASP, in r²SCAN, PBEsol, RPBE and PBEsol+SOC, at 450 eV, with the datasets Al and Ir, about 11 Å of vacuum and no dipole correction. The structure is r²SCAN's, and in PBEsol and RPBE it's scaled evenly to that method's own bulk volume, without being relaxed again. PBEsol+SOC adds spin–orbit coupling to PBEsol's converged potential, without further self-consistency. The self-consistent run, which gives the work function, has a Gaussian smearing of 0.06 eV, and k-points that span 60 Å or more. In its fixed potential we took the bands and their slopes at 39 k-points in r²SCAN, on a mesh that is 3 times as fine near the Fermi level. Our own script then continued each level linearly across its cell of that mesh, found the chemical potential at 300 K, and averaged the number of open channels over the electrons' energies. The bulk's values are calculated likewise, along the same direction. The nominal diameter and cross-section are those of a cylinder that holds the conductor's atoms at the bulk's mean volume for an atom. The excess energy is at 0 K, over as much of the bulk crystal as its atoms make. 1 fΩ m² is 10⁻¹⁵ Ω m², and one quantum is 77.5 µS.", "structure_found_by": "Of the round cuts of about this diameter through the crystal, we took the one that breaks the fewest bonds for its girth and keeps near the formula, by a count of bonds and not by DFT. It keeps r²SCAN's bulk lattice along its axis, in the shortest repeat. PBEsol relaxed all its atoms, both as cut and from a shaken start with no symmetry. The shaken one ended no lower, to within 7 meV, so r²SCAN then relaxed the other. Longer repeats and other packings weren't searched, so it needn't be the lowest form, and a real wire might reconstruct or break up. r²SCAN's relaxation has 0.1 eV of smearing, and k-points that span 40 Å or more. With those it also tried a start with parallel moments and one with mixed signs. No moment of 0.1 μB stayed that lowers the cell by 3 meV, so the final runs start with no spin. r²SCAN was also searched again with its final run's settings, from parallel and mixed moments, and the lowest settled state is taken if it's over 3 meV lower, in that method alone and with no further relaxation.", "tests": "Our sums gave free electrons' exact conductance within 1% in one, two and three dimensions, but they can miscount at a node or a small gap, usually upwards, unless the mesh there is very fine. Several metals' bulk conductances are within about 1% of those that a second code, our DFT code, gave by another method, and CoSi's and CuAl2's within 3%. A finer mesh moved most tested bulks' by at most about 1%. In six wires, of Cu, Ru, Mo, NiAl, CoSi and NbAs, a cutoff of 600 eV, 5 Å more vacuum or denser k-points in the self-consistent run moved r²SCAN's conductance by at most 1.3%, its excess energy by 0.2% and its work function by 0.09 eV (2%). Two other settings matter more. ", "lab_check": "The conductance hasn't been checked against measurements. The work functions missed our check, on 24 clean faces of ten elements, in films of 1.5 nm or more, against Derry, Kern and Worth's recommended values (as arXiv:1902.07811 quotes them). On average r²SCAN's were 0.28 eV (5.9%) off, PBEsol's 0.20 eV (4.2%) and RPBE's 0.41 eV (8.7%), mostly too low, where our mark was 5%. Their changes between faces were 38 to 43% off, against a mark of 35%, though about 89% had the right sign.", "doubts": ["Some of these results are doubtful; see the notes after them."], "results": {"r²SCAN": {"ballistic_conductance_along": {"[111]": {"in_quanta_of_2e2_over_h": 2.77, "per_area_of_the_cross_section_per_fOhm_m2": 0.414, "the_bulk's_per_fOhm_m2": 0.308, "over_the_bulk's": 1.35, "quanta_with_the_chemical_potential_shifted_by_eV": {"-0.2": 4.03, "-0.1": 4.24, "+0.1": 3.54, "+0.2": 1.77}, "conductivity_over_the_bulk's_if_all_states_had_one_lifetime": 0.432}}, "density_of_states_at_the_chemical_potential_per_eV_and_atom_of_the_conductor": 0.444, "the_bulk's_density_of_states": 0.181, "work_function_eV": 4.75, "excess_energy_eV_per_atom": 1.101, "excess_energy_per_nominal_surface_J_m2": 2.67}, "PBEsol": {"lengths_scaled_by": 0.9989, "ballistic_conductance_along": {"[111]": {"in_quanta_of_2e2_over_h": 3.63, "per_area_of_the_cross_section_per_fOhm_m2": 0.545, "the_bulk's_per_fOhm_m2": 0.325, "over_the_bulk's": 1.68, "quanta_with_the_chemical_potential_shifted_by_eV": {"-0.2": 4.01, "-0.1": 4.29, "+0.1": 3.39, "+0.2": 1.84}, "conductivity_over_the_bulk's_if_all_states_had_one_lifetime": 0.591}}, "density_of_states_at_the_chemical_potential_per_eV_and_atom_of_the_conductor": 0.604, "the_bulk's_density_of_states": 0.194, "work_function_eV": 4.8, "excess_energy_eV_per_atom": 1.121, "excess_energy_per_nominal_surface_J_m2": 2.72}, "RPBE": {"lengths_scaled_by": 1.0122, "ballistic_conductance_along": {"[111]": {"in_quanta_of_2e2_over_h": 3.48, "per_area_of_the_cross_section_per_fOhm_m2": 0.508, "the_bulk's_per_fOhm_m2": 0.325, "over_the_bulk's": 1.56, "quanta_with_the_chemical_potential_shifted_by_eV": {"-0.2": 4.01, "-0.1": 4.08, "+0.1": 3.4, "+0.2": 1.73}, "conductivity_over_the_bulk's_if_all_states_had_one_lifetime": 0.503}}, "density_of_states_at_the_chemical_potential_per_eV_and_atom_of_the_conductor": 0.619, "the_bulk's_density_of_states": 0.21, "work_function_eV": 4.62, "excess_energy_eV_per_atom": 0.93, "excess_energy_per_nominal_surface_J_m2": 2.2}, "PBEsol+SOC": {"lengths_scaled_by": 0.9989, "ballistic_conductance_along": {"[111]": {"in_quanta_of_2e2_over_h": 2.86, "per_area_of_the_cross_section_per_fOhm_m2": 0.43, "the_bulk's_per_fOhm_m2": 0.311, "over_the_bulk's": 1.38, "quanta_with_the_chemical_potential_shifted_by_eV": {"-0.2": 3.14, "-0.1": 2.79, "+0.1": 2.87, "+0.2": 1.75}, "conductivity_over_the_bulk's_if_all_states_had_one_lifetime": 0.414}}, "density_of_states_at_the_chemical_potential_per_eV_and_atom_of_the_conductor": 0.573, "the_bulk's_density_of_states": 0.198}}, "agreement_on_the_conductance_per_area": {"[111]": {"range_across_methods_as_percent_of_their_mean": 27, "it_is": "above the bulk's in every method"}}, "inside_the_wire": {"about": "In r²SCAN. The shares of the conductance along [111] weigh each state by its projections on the atoms' spheres, which favour d orbitals.", "a_bond_joins_atoms_of_the_ideal_cut_within_A": 3.11, "percent_of_the_bulk's_bonds_lost": 31, "mean_change_in_a_bond's_length_percent": -1.6, "widest_distance_across_between_nuclei_A": 7.1, "percent_of_atoms_that_lost_a_bond": 80, "percent_of_the_conductance_on_those": 82}, "structure_in_r²SCAN": {"repeat_A": [[5.1858, 0.0, 0.0]], "currents'_directions": {"[111]": [1.0, 0.0, 0.0]}, "atoms_A": [["Al", 2.672, 5.168, 6.898], ["Ir", 0.067, 5.139, 6.948], ["Ir", 1.66, 4.011, 8.9], ["Al", 4.24, 3.982, 8.951], ["Ir", 3.458, 6.374, 8.963], ["Al", 0.865, 6.543, 9.06], ["Ir", 3.458, 2.776, 6.886], ["Al", 0.865, 2.607, 6.788], ["Ir", 1.812, 4.0, 4.932], ["Al", 4.439, 3.937, 4.834], ["Ir", 1.812, 7.454, 6.926], ["Al", 4.439, 7.57, 6.931], ["Al", 1.021, 6.352, 4.847], ["Ir", 3.69, 6.319, 4.903], ["Ir", -0.084, 5.15, 10.916], ["Al", 2.475, 5.213, 11.014], ["Ir", -0.084, 1.697, 8.922], ["Al", 2.475, 1.58, 8.917], ["Ir", 3.225, 2.831, 10.946], ["Al", 0.709, 2.798, 11.002]]}, "notes_on_the_results": {"doubts": ["In r²SCAN the conductance changes by over half within 0.1 eV of the chemical potential, so a small error in the levels would move it much."]}, "run_times": ["r²SCAN relaxation of a bulk crystal, in VASP, 2 runs (2 atoms): 14 to 30 s each on 16 vCPUs (AMD EPYC, Intel Xeon).", "r²SCAN bands of a bulk crystal, in VASP (2 atoms): 259 s on 16 vCPUs (AMD EPYC).", "PBEsol relaxation of a bulk crystal, in VASP, 2 runs (2 atoms): 6 to 9 s each on 16 vCPUs (AMD EPYC, Intel Xeon).", "PBEsol bands of a bulk crystal, in VASP (2 atoms): 107 s on 16 vCPUs (AMD EPYC).", "RPBE relaxation of a bulk crystal, in VASP, 2 runs (2 atoms): 5 to 11 s each on 16 vCPUs (Intel Xeon).", "RPBE bands of a bulk crystal, in VASP (2 atoms): 81 s on 16 vCPUs (AMD EPYC).", "PBEsol bands with spin–orbit coupling of a bulk crystal, in VASP (2 atoms): 202 s on 16 vCPUs (Intel Xeon).", "PBEsol relaxation of a wire, in VASP, 2 runs (20 atoms): 229 to 255 s each on 32 vCPUs (AMD EPYC).", "r²SCAN relaxation of a wire, in VASP (20 atoms): 205 s on 32 vCPUs (Intel Xeon).", "r²SCAN single point of a wire, in VASP, 4 runs (20 atoms): 245 to 859 s each on 32 vCPUs (AMD EPYC, Intel Xeon).", "r²SCAN bands of a wire, in VASP (20 atoms): 591 s on 32 vCPUs (Intel Xeon).", "r²SCAN single point of a bulk crystal, in VASP (2 atoms): 53 s on 16 vCPUs (AMD EPYC).", "PBEsol bands of a wire, in VASP (20 atoms): 303 s on 32 vCPUs (Intel Xeon).", "PBEsol single point of a bulk crystal, in VASP (2 atoms): 33 s on 16 vCPUs (AMD EPYC).", "RPBE bands of a wire, in VASP (20 atoms): 281 s on 32 vCPUs (AMD EPYC).", "RPBE single point of a bulk crystal, in VASP (2 atoms): 32 s on 16 vCPUs (AMD EPYC).", "PBEsol bands with spin–orbit coupling of a wire, in VASP (20 atoms): 1,735 s on 32 vCPUs (AMD EPYC)."]}